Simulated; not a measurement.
{"material": "amorphous Zr₀.₉Mg₀.₁O₁.₉ on monolayer MoS₂", "family": "amorphous insulators on monolayer channels", "design": {"channel": "MoS2", "host": "Zr", "guest": "Mg", "share": 0.1, "nitrogen": 0}, "what": "one cell of amorphous Zr₀.₉Mg₀.₁O₁.₉", "formula": "Mg4Zr32O68", "method": "Quenched from the melt with the learned potential PET-MAD, which also gave the vibrations, and relaxed with its cell in r²SCAN (our DFT code). The gap with vibrations is from one snapshot, so its difference from the gap at rest is noisy. A gap is at Γ. It passes over one filled level for every 20 anions, and up to as many empty ones that are spread over fewer than ten atoms. The optical permittivity is from r²SCAN in VASP.", "check_against_measurements": {"summary": "This method failed its check, against 20 barriers for holes by photoemission on MoS₂ and WS₂ of one or more layers. A change of insulator was 1.31 eV off (root mean square), where 0.5 was allowed and predicting no change gives 1.28. The values were 1.0 eV off, and the worst, one each of TiO₂ and ZnO, 2.5 eV. Three changes of channel on silica were 0.95 eV off, against 0.57. Six conduction edges by internal photoemission were from 0.4 eV too low to 1.4 eV too high. These figures are from before hydrogen was tethered to the anions in the melt. The channel's gap, which the barrier for electrons subtracts, is unchecked, as are the density, the permittivity and the bonds.", "properties": {}}, "caveats": ["By our own rule, a cell is partly crystallised if its cations' strongest Bragg peak is over half a perfect crystal's. Glassy ones have 0.15 to 0.4 of it, and some lie between.", "The hybrid's gaps of these glasses can miss those of real films by about 2 eV either way. Silica's is 9.9 eV against a measured 8.9 (Afanas'ev and Stesmans, 2000)."], "quench_ps": 14.1, "partly_crystallised": true, "density_g_cm3": 5.262, "optical_permittivity_zz": 4.583, "gap_ev": {"r2scan": 4.166, "hse06": 5.24, "dielectric_dependent_pbe0": 5.708, "dielectric_dependent_pbe0_with_vibrations": 5.567}, "cations": {"Mg": {"anions_around": 5.5, "median_bond_angstrom": 2.058}, "Zr": {"anions_around": 6.656, "median_bond_angstrom": 2.15}}, "largest_force_left_ev_angstrom": 0.028, "structure_from_learned_potential": {"lattice_angstrom": [[10.905, 0.0, 0.0], [0.0, 10.905, 0.0], [0.0, 0.0, 10.905]], "sites_fractional": [["Zr", 0.3683, 0.4007, 0.3497], ["O", 0.653, 0.8558, 0.4814], ["O", 0.0881, 0.9017, 0.3191], ["Zr", 0.7786, 0.236, 0.7867], ["O", 0.4966, 0.5134, 0.9987], ["O", 0.8888, 0.0891, 0.7309], ["O", 0.7203, 0.3486, 0.6315], ["Zr", 0.9626, 0.9869, 0.222], ["O", 0.5094, 0.4944, 0.2555], ["O", 0.2962, 0.9824, 0.1163], ["O", 0.1324, 0.6913, 0.4223], ["O", 0.8752, 0.7873, 0.5376], ["O", 0.959, 0.6109, 0.0882], ["O", 0.3628, 0.9868, 0.8685], ["Zr", 0.3641, 0.0809, 0.498], ["Mg", 0.1955, 0.0205, 0.9705], ["Zr", 0.2344, 0.6224, 0.5749], ["O", 0.3597, 0.7411, 0.4752], ["Zr", 0.8055, 0.9634, 0.5992], ["Zr", 0.9623, 0.2969, 0.2993], ["O", 0.3216, 0.3053, 0.1866], ["Zr", 0.0705, 0.5765, 0.2722], ["Zr", 0.2382, 0.9007, 0.7327], ["O", 0.549, 0.3183, 0.3872], ["O", 0.0503, 0.5321, 0.6192], ["O", 0.051, 0.3739, 0.9398], ["O", 0.7828, 0.0787, 0.2013], ["Zr", 0.7512, 0.6917, 0.4353], ["O", 0.2073, 0.032, 0.5967], ["O", 0.8439, 0.835, 0.9973], ["O", 0.7704, 0.0734, 0.4403], ["O", 0.6003, 0.1942, 0.872], ["Zr", 0.2491, 0.1332, 0.2261], ["Zr", 0.6633, 0.9662, 0.3216], ["O", 0.9453, 0.3169, 0.7161], ["Zr", 0.9442, 0.6759, 0.6948], ["O", 0.8239, 0.1157, 0.9454], ["O", 0.2577, 0.5159, 0.7448], ["Zr", 0.0525, 0.1432, 0.6408], ["Mg", 0.0891, 0.4333, 0.7737], ["O", 0.8197, 0.565, 0.5765], ["Mg", 0.0424, 0.8438, 0.484], ["Zr", 0.5264, 0.0464, 0.769], ["Zr", 0.7999, 0.7114, 0.1504], ["Zr", 0.2624, 0.8029, 0.3115], ["O", 0.4142, 0.7784, 0.2034], ["Zr", 0.9004, 0.4359, 0.0255], ["O", 0.6757, 0.1126, 0.6587], ["O", 0.8678, 0.8544, 0.7664], ["Zr", 0.9398, 0.9776, 0.8927], ["Zr", 0.441, 0.9004, 0.0445], ["Zr", 0.5033, 0.7756, 0.6086], ["Zr", 0.2188, 0.3545, 0.0301], ["O", 0.9811, 0.2354, 0.4907], ["O", 0.7858, 0.3356, 0.388], ["O", 0.3112, 0.9838, 0.3499], ["O", 0.295, 0.2238, 0.4013], ["O", 0.633, 0.8897, 0.7167], ["O", 0.5619, 0.9938, 0.1653], ["O", 0.0307, 0.9793, 0.0573], ["O", 0.1856, 0.1784, 0.0513], ["O", 0.781, 0.6335, 0.7985], ["O", 0.0634, 0.145, 0.2649], ["O", 0.1801, 0.2795, 0.6879], ["O", 0.9764, 0.9954, 0.5467], ["O", 0.1619, 0.833, 0.8988], ["O", 0.8396, 0.3195, 0.1553], ["Zr", 0.6708, 0.1094, 0.054], ["O", 0.0615, 0.4071, 0.1731], ["O", 0.5969, 0.9649, 0.9346], ["O", 0.6, 0.6228, 0.5441], ["O", 0.6489, 0.7144, 0.2748], ["O", 0.5936, 0.2698, 0.1069], ["O", 0.445, 0.1923, 0.6425], ["O", 0.3399, 0.7289, 0.7087], ["O", 0.3379, 0.4587, 0.5327], ["O", 0.5086, 0.4447, 0.7618], ["O", 0.5398, 0.0763, 0.4226], ["O", 0.3454, 0.3315, 0.8935], ["O", 0.7251, 0.5298, 0.1325], ["O", 0.1546, 0.721, 0.1726], ["O", 0.1121, 0.7767, 0.6477], ["Zr", 0.6641, 0.3814, 0.2357], ["Zr", 0.3943, 0.5879, 0.8612], ["O", 0.8824, 0.6319, 0.3146], ["O", 0.1028, 0.035, 0.8098], ["O", 0.6394, 0.7408, 0.0381], ["O", 0.7718, 0.3867, 0.8965], ["Zr", 0.5185, 0.6355, 0.1371], ["O", 0.406, 0.7363, 0.974], ["Zr", 0.9162, 0.4022, 0.5527], ["Zr", 0.6567, 0.216, 0.4942], ["Zr", 0.3465, 0.3462, 0.6954], ["Mg", 0.5302, 0.3481, 0.9408], ["O", 0.2537, 0.5297, 0.2981], ["O", 0.0196, 0.6084, 0.8483], ["O", 0.0163, 0.4436, 0.3978], ["O", 0.5557, 0.6783, 0.775], ["Zr", 0.6618, 0.53, 0.696], ["O", 0.827, 0.8615, 0.2738], ["O", 0.4192, 0.9464, 0.6347], ["Zr", 0.7022, 0.7912, 0.867], ["Zr", 0.1184, 0.6836, 0.99], ["O", 0.2414, 0.5507, 0.9867]]}, "structure_after_r2scan": {"lattice_angstrom": [[10.804, -0.065, 0.062], [-0.065, 11.028, 0.135], [0.062, 0.135, 10.873]], "sites_fractional": [["Zr", 0.3654, 0.398, 0.3487], ["O", 0.6443, 0.8542, 0.4734], ["O", 0.0852, 0.9015, 0.315], ["Zr", 0.7811, 0.2359, 0.7878], ["O", 0.4985, 0.5144, 0.9964], ["O", 0.8906, 0.0885, 0.7302], ["O", 0.7209, 0.351, 0.6324], ["Zr", 0.9557, 0.9861, 0.2232], ["O", 0.5064, 0.4839, 0.2459], ["O", 0.2933, 0.9745, 0.1221], ["O", 0.1351, 0.6927, 0.4196], ["O", 0.872, 0.7917, 0.5395], ["O", 0.9636, 0.6097, 0.0881], ["O", 0.3621, 0.9837, 0.8718], ["Zr", 0.3635, 0.0841, 0.5], ["Mg", 0.1967, 0.02, 0.9727], ["Zr", 0.2375, 0.6233, 0.5738], ["O", 0.3612, 0.745, 0.4759], ["Zr", 0.8081, 0.9672, 0.6002], ["Zr", 0.9626, 0.2959, 0.3012], ["O", 0.3169, 0.3038, 0.1885], ["Zr", 0.0739, 0.5771, 0.271], ["Zr", 0.2371, 0.8997, 0.734], ["O", 0.5471, 0.3196, 0.39], ["O", 0.0515, 0.5338, 0.6179], ["O", 0.0507, 0.3703, 0.9392], ["O", 0.7805, 0.079, 0.2009], ["Zr", 0.7507, 0.6953, 0.4319], ["O", 0.2084, 0.0331, 0.6012], ["O", 0.8462, 0.8304, 0.999], ["O", 0.7707, 0.0773, 0.4416], ["O", 0.597, 0.1934, 0.8739], ["Zr", 0.246, 0.1303, 0.2277], ["Zr", 0.6593, 0.9767, 0.3236], ["O", 0.9468, 0.3174, 0.716], ["Zr", 0.9456, 0.6764, 0.6946], ["O", 0.8235, 0.1135, 0.9443], ["O", 0.2603, 0.5152, 0.7428], ["Zr", 0.055, 0.1448, 0.6402], ["Mg", 0.09, 0.4328, 0.7725], ["O", 0.8213, 0.5673, 0.5755], ["Mg", 0.0421, 0.8447, 0.4828], ["Zr", 0.5275, 0.0454, 0.7697], ["Zr", 0.8008, 0.7057, 0.1499], ["Zr", 0.2629, 0.8081, 0.308], ["O", 0.4187, 0.778, 0.2062], ["Zr", 0.8999, 0.4356, 0.0265], ["O", 0.6784, 0.1139, 0.6615], ["O", 0.8704, 0.8546, 0.7679], ["Zr", 0.9422, 0.9761, 0.8927], ["Zr", 0.4397, 0.8966, 0.0451], ["Zr", 0.5046, 0.7789, 0.6073], ["Zr", 0.2161, 0.3536, 0.031], ["O", 0.9797, 0.2387, 0.4928], ["O", 0.7851, 0.3371, 0.3882], ["O", 0.3106, 0.9854, 0.3549], ["O", 0.2888, 0.2222, 0.4032], ["O", 0.6362, 0.8908, 0.7143], ["O", 0.5574, 0.9962, 0.1648], ["O", 0.0271, 0.984, 0.0596], ["O", 0.1916, 0.1748, 0.0517], ["O", 0.7824, 0.6342, 0.8004], ["O", 0.0585, 0.1431, 0.2657], ["O", 0.1828, 0.2795, 0.6857], ["O", 0.9807, 0.9974, 0.5447], ["O", 0.1509, 0.8375, 0.8984], ["O", 0.8401, 0.3154, 0.1561], ["Zr", 0.6678, 0.1104, 0.0517], ["O", 0.0623, 0.407, 0.1728], ["O", 0.5981, 0.9624, 0.9335], ["O", 0.5997, 0.6263, 0.5469], ["O", 0.6492, 0.6852, 0.2745], ["O", 0.595, 0.2691, 0.1075], ["O", 0.449, 0.1957, 0.6398], ["O", 0.3384, 0.7297, 0.7104], ["O", 0.3372, 0.4602, 0.5302], ["O", 0.5098, 0.4461, 0.7617], ["O", 0.5398, 0.0823, 0.4235], ["O", 0.3446, 0.3333, 0.8935], ["O", 0.7346, 0.5242, 0.1244], ["O", 0.1585, 0.7231, 0.1697], ["O", 0.1122, 0.7786, 0.6455], ["Zr", 0.6649, 0.3803, 0.234], ["Zr", 0.3942, 0.5876, 0.8611], ["O", 0.8886, 0.6374, 0.315], ["O", 0.1051, 0.0389, 0.811], ["O", 0.6369, 0.7396, 0.0396], ["O", 0.7731, 0.3834, 0.8969], ["Zr", 0.513, 0.6327, 0.1373], ["O", 0.3978, 0.7343, 0.9762], ["Zr", 0.9167, 0.4055, 0.5526], ["Zr", 0.6562, 0.22, 0.4982], ["Zr", 0.3498, 0.3483, 0.6946], ["Mg", 0.5308, 0.3488, 0.9414], ["O", 0.2571, 0.5304, 0.2944], ["O", 0.0229, 0.6072, 0.8473], ["O", 0.0171, 0.4432, 0.3965], ["O", 0.557, 0.6797, 0.776], ["Zr", 0.6636, 0.5329, 0.697], ["O", 0.8141, 0.8581, 0.2761], ["O", 0.4206, 0.9484, 0.6368], ["Zr", 0.7028, 0.7898, 0.8664], ["Zr", 0.1207, 0.6827, 0.9893], ["O", 0.2399, 0.5473, 0.9866]]}, "run_times": ["r²SCAN and HSE06 on the channel in our DFT code, 2 runs (3 to 12 atoms): 8 to 30 s each on 16 vCPUs (AMD EPYC, Intel Xeon).", "melt, quench and vibrations of the glass with PET-MAD, 6 runs (104 atoms): 2,527 to 2,628 s each on 4 vCPUs (AMD EPYC).", "r²SCAN relaxation of the glass in our DFT code, 6 runs (104 atoms): 164 to 568 s each on 16 vCPUs (AMD EPYC).", "levels of the glass in our DFT code, once with HSE06 and twice with dielectric-dependent PBE0, 6 runs (104 atoms): 197 to 679 s each on 16 vCPUs (AMD EPYC, Intel Xeon).", "melt and quench of the film with PET-MAD, 16 runs (125 atoms): 1,475 to 3,517 s each on 4 vCPUs (AMD EPYC).", "relaxation of the sheet on the film with PET-MAD and D3, 16 runs (161 atoms): 392 to 826 s each on 4 vCPUs (AMD EPYC).", "r²SCAN+rVV10 relaxation of the stack in our DFT code, 16 runs (161 atoms): 52 to 155 s each on 16 vCPUs (AMD EPYC, Intel Xeon)."]}